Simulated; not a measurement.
{"formula": "RbK3Br4", "space_group": "Cmmm", "property": "effective masses", "method": {"name": "r²SCAN+rVV10 without spin–orbit coupling or phonons, as the bare bands' conductivity masses, averaged over each edge's carriers at 300 K", "program": "The DFT code and BoltzTraP2 26.3.1", "known_error": "We have no test on bands as narrow as its holes', whose masses depend strongly on the functional, and whose real carriers often hop as small polarons, while in our tests the electrons' masses of 12 semiconductors were 8% off HSE06's."}, "notes": ["A carrier's mass is the harmonic mean over directions.", "The distance to the next band is the least at one k-point, among the states within 0.1 eV of the edge.", "The remaining notes are on the crystal's structure and ground state.", "The gap of a halide in r²SCAN+rVV10 is typically 25 to 35% too narrow, by our tests."], "structure": {"cell": {"a": 9.369, "b": 13.241, "c": 4.678}, "sites": [["Rb", "2a", 0, 0, 0], ["K", "2b", 0.5, 0, 0], ["K", "4f", 0.25, 0.25, 0.5], ["Br", "4h", 0.2587, 0, 0.5], ["Br", "4i", 0, 0.2543, 0]], "relaxed_in": "r²SCAN+rVV10", "starting_structure": "a calculated one from the Alexandria database"}, "values": {"electron_mass_mₑ": 0.39, "electron_density_of_states_mass_mₑ": 0.38, "effective_density_of_conduction_states_at_300_K_per_cm3": 5.9e+18, "conduction_bottom_at": "Γ", "distance_to_the_next_conduction_band_eV": 1.1, "hole_mass_mₑ": 3.0, "hole_masses_by_direction_mₑ": {"along c": 2.9, "along a": 3.0, "along b": 3.2}, "hole_density_of_states_mass_mₑ": 5.4, "effective_density_of_valence_states_at_300_K_per_cm3": 3.2e+20, "valence_top_at": "Γ", "distance_to_the_next_valence_band_eV": 0.0}, "ground_state": {"method": "r²SCAN+rVV10", "program": "dft", "energy_above_hull_meV_per_atom": 4, "magnetic_order": "none"}, "notes_on_the_results": {"notes": ["Three bands meet at the valence top, to within 5 meV."]}, "run_times": {"this_property": ["r²SCAN+rVV10 single point with band energies (8 atoms, 32 k-points, bands at 45 k-points): 19 s on 4 vCPUs (Intel Xeon).", "r²SCAN+rVV10 single point with band energies, 4 runs (8 atoms, 32 k-points): from 7 s (bands at 148 k-points) to 11 s (bands at 320 k-points) on 16 vCPUs (Intel Xeon), summing to 35 s.", "BoltzTraP2, band interpolation and Boltzmann transport (8 atoms, 10 bands, 291 irreducible k-points): 6 s on 4 vCPUs (AMD EPYC).", "Together these used 11 vCPU-minutes."]}}